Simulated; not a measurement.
{"formula": "MnGeOSe", "space_group": "P4/nmm", "property": "band gap and magnetic moments under pressure", "method": {"name": "r²SCAN+rVV10, from cells of slightly less and more volume with the shape and atoms relaxed, at 0 K", "program": "dft", "known_error": "In our tests of r²SCAN on nine mostly stiff crystals without moments, the gap's dE/d ln V was on average 1.0 eV from the measured one and its dE/dP 7 meV per GPa, though a soft crystal's error per GPa can be many times that, and those tests say nothing of a magnet's slopes."}, "notes": ["Its molecules, chains or layers are only weakly bound to one another, so the modulus, and any slope per GPa, is rough.", "The remaining notes are on the crystal's structure and ground state.", "Without a U, the gap in r²SCAN+rVV10 of a compound with moments on an open d shell can be several times too narrow.", "r²SCAN+rVV10 can choose the wrong magnetic order, or give one to a crystal that really has none."], "caution": "Some of these results are doubtful; see the notes after them.", "values": {"gap_slope_with_pressure_meV_per_GPa": -52.4, "gap_slope_with_log_volume_eV": 2.38, "least_direct_gap_slope_with_log_volume_eV": 2.46, "log_moment_slope_with_log_volume": 0.17, "hydrostatic_bulk_modulus_GPa": 45.5}, "structure": {"origin_choice": 2, "cell": {"a": 5.068, "c": 6.563}, "sites": [["Mn", "2c", 0.25, 0.25, 0.1238], ["Ge", "2c", 0.25, 0.25, 0.6788], ["O", "2c", 0.25, 0.25, 0.4208], ["Se", "2a", 0.75, 0.25, 0]], "relaxed_in": "r²SCAN+rVV10", "starting_structure": "a calculated one from the Open Quantum Materials Database"}, "ground_state": {"method": "r²SCAN+rVV10", "program": "dft", "energy_above_hull_meV_per_atom": 444, "band_gap_eV": 0.76, "magnetic_order": "antiferromagnetic"}, "notes_on_the_results": {"notes": ["With 2% less and more volume (steps of 0.02 in ln V), and the shape and atoms relaxed, in the same magnetic order, the pressure changes by +0.95 and −0.87 GPa, which is a bulk modulus of 45.5 GPa. Each 1% of volume changes a by 0.38% and c by 0.24%.", "The r²SCAN+rVV10 gap changes by −50 meV when squeezed and by +46 meV when stretched, so dE/d ln V is 2.38 eV and dE/dP is −52.4 meV per GPa.", "The least direct gap changes by −50 meV when squeezed and by +48 meV when stretched, so its dE/d ln V is 2.46 eV and its dE/dP is −54.1 meV per GPa.", "The integral of the spin density's size, which is 1.18 μB per atom, changes by −0.34% when squeezed and by +0.32% when stretched, so d ln m/d ln V is 0.17.", "In this method a strain lowers the structure's energy, so it is mechanically unstable, and these results are for it with its symmetry kept.", "The remaining notes are on the crystal's structure and ground state.", "Another structure of this formula, one from OQMD in space group Pca2_1, lies 267 meV per atom below the crystal.", "In its magnetic order, a distortion strains the crystal by up to 0.2%, which is averaged out in the structure that is given."]}, "run_times": {"this_property": ["r²SCAN+rVV10 relaxation in a fixed cell, 8 runs (16 atoms, 108 k-points, spin-polarised): from 17 s (1 step) to 33 s (3 steps) on 16 vCPUs (AMD EPYC), summing to 3.3 min.", "r²SCAN+rVV10 single point with band energies, 3 runs (16 atoms, 108 k-points, bands at 47 k-points, spin-polarised): 19 to 24 s each on 16 vCPUs (AMD EPYC), summing to 65 s.", "Together these used 70 vCPU-minutes."]}}